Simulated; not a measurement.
{"formula": "TlU(PO4)2", "space_group": "P-3m1", "property": "magnetic ordering temperature, exchange couplings and magnons", "method": {"name": "r²SCAN+U (U = 1 eV on uranium) fit to collinear orders' energies, with a classical Monte Carlo", "program": "The DFT code and UppASD 6.0.2", "known_error": "Our tests had too few crystals with such spins to give its error."}, "notes": ["These values belong to the calculated collinear order, which may well not be the real one, and another order would have others.", "The couplings are from the energies of collinear orders, with the relaxed crystal held. 6 runs were made, in cells of up to 24 atoms. The k-meshes have 24 to 36 points.", "The Curie–Weiss temperature is much rougher than an ordering temperature, and can have the wrong sign where couplings compete.", "With the same couplings, quantum spins S would have mean-field and Curie–Weiss temperatures (S + 1)/S times as large as these classical ones.", "With a U the couplings and magnons may still be too strong. Classical spins order too low, which can hide that in the temperature.", "The remaining notes are on the crystal's structure and ground state.", "The ground state's moments on uranium are the spins alone, without the orbital moments that spin–orbit coupling brings. The real moments on uranium, and their order, may be quite different, or they may vanish.", "In our tests on UO₂, CeO₂ and CeF₃, the gap in r²SCAN+U was about 1 to 3 eV too narrow (against the measured gaps in Chen and Kaltsoyannis, J. Phys. Chem. C 126, 11426, 2022; Lukens et al., Chemical Science, 2023; and Itoh et al., Journal of Luminescence, 2009).", "With spin–orbit coupling a gap in r²SCAN+U is usually too narrow, so it needn't be nearer the real one than the gap without.", "r²SCAN+U can choose the wrong magnetic order, or give one to a crystal that really has none."], "caution": "Some of these results are doubtful; see the notes after them.", "structure": {"cell": {"a": 5.453, "c": 8.173}, "sites": [["Tl", "1a", 0, 0, 0], ["U", "1b", 0, 0, 0.5], ["P", "2d", "1/3", "2/3", 0.2678], ["O", "2d", "1/3", "2/3", 0.0871], ["O", "6i", 0.1815, 0.8185, 0.3437]], "relaxed_in": "r²SCAN+U (U = 1 eV on uranium)", "starting_structure": "a guess, made by putting other elements into another crystal's structure, and relaxing or resizing it with learned potentials"}, "values": {"curie_temperature_K": null}, "ground_state": {"method": "r²SCAN+U", "program": "dft", "energy_above_hull_meV_per_atom": 15, "magnetic_order": "ferromagnetic", "kind_of_order_is_decided_in_this_method": false}, "notes_on_the_results": {"notes": ["Because of the f moments of U, none of the figures below is given as a value.", "They are fitted to E = −Σ J e·e over pairs of unit vectors, so a positive J favours parallel spins. There are 2 couplings, out to 8.2 Å, which take in those of longer bonds. The fit misses the energies by 0.00 meV per spin, where those energies span 0.20 meV per spin. The spins are U 1.0 μB, by the orders' net moments. Spin–orbit coupling is left out, and the functional describes the f moments of U badly, so what follows may be far from the truth. One of the orders lies 0.20 meV per spin below the calculated order.", "The chief couplings in meV, each with the first atom's number of such neighbours: U–U −0.05 (6 at 5.45 Å), 0.00 (2 at 8.17 Å).", "All of one atom's couplings add up to: U −0.30 meV.", "Cooled in UppASD, the model ends in a spiral with a period of about 7.3 Å, 0.22 meV per spin below this order. In that state the U–U pairs at 5.45 Å that are parallel in this order have a mean cosine of −0.50, and the U–U pairs at 8.17 Å that are parallel in this order have a mean cosine of −1.00.", "In a classical Monte Carlo (UppASD) the cooled state orders at 0.25 K, against 0.59 K in mean field. That state isn't the collinear order that was calculated. The Curie–Weiss temperature is −1.1 K for these classical spins.", "The remaining notes are on the crystal's structure and ground state.", "The magnetic order is undecided, since the lowest states are too close to rank with confidence.", "The gap depends on the order: in r²SCAN+U and on the same k-points, another state, with opposed spins and no net moment, has a gap that is 0.07 eV wider."]}, "run_times": {"this_property": ["r²SCAN+U single point, 6 runs (24 atoms, spin-polarised): from 41 s (36 k-points) to 87 s (24 k-points) on 4 vCPUs (Intel Xeon), summing to 6.1 min.", "UppASD, classical Heisenberg Monte Carlo temperature scan with the model's ground state (1 spin and 4 couplings per cell, supercells of some thousands of spins): 29 s on 16 vCPUs (Intel Xeon).", "Together these used 32 vCPU-minutes."]}}